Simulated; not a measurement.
{"formula": "MgHfCuIn", "space_group": "P4mm", "property": "optical response and colour of a metal", "method": {"name": "r²SCAN", "program": "dft", "known_error": "In our tests on 21 metals, its reflectance near 633 nm missed the measured one by 4 percentage points in the median, but by 19 to 28 in copper, TiN and AuAl₂, and in an earlier test by 38 in VN."}, "notes": ["The spectrum is that of independent particles, without local fields or spin–orbit coupling. The free electrons' damping isn't calculated, but taken as 0.1 eV. The transitions between bands are smeared by 0.1 eV, and their lifetimes, which would smooth peaks and dips, are left out.", "A reflectance is a flat surface's at normal incidence, and the colour is that of its mirror reflection in daylight. They and ε are means over polarisations. The film is free-standing and has that mean ε, and the sunlight is AM1.5G. The sphere is far smaller than the wavelength, and a value for a range is a mean over photon energy. The dip is the lowest clear local minimum from 390 to 750 nm, and its place is only rough.", "r²SCAN puts the filled d bands of Cu too high, so any transitions from them begin too low, in a true metal by some tenths of an eV. These are the figures of the magnetic order that is given, and can change much with that order. The plasma energy and colour can be far off if the moments are false.", "The lowest plasmon is taken as the first energy at which ε₁ rises through zero with an ε₂ under 2, or under 5 if that zero is sharp. The strongest peak of energy loss can lie far higher. Over 8 eV ε₁ often grazes zero, so the plasmon can be many eV wide, and another zero could have counted. Its energy hasn't been tested against measurement."], "caution": "The crystal's structure or ground state is in some doubt; see the notes after the results.", "values": {"unscreened_plasma_energy_of_free_electrons_eV": 4.48, "least_unscreened_plasma_energy_over_polarisations_eV": 3.92, "polarisation_of_plasmon_and_onset": "across c", "lowest_plasmon_eV": 13.34, "interband_onset_eV": null, "reflectance_percent": {"450 nm": 56, "550 nm": 52, "633 nm": 52, "650 nm": 52}, "permittivity_at_633_nm": {"ε1": 4.4, "ε2": 21}, "dip_in_reflectance": {"wavelength_nm": 700, "reflectance_percent": 51}, "interband_ε2": {"0.5 eV": 55, "0.75 eV": 55, "1 eV": 37, "1.25 eV": 25, "1.5 eV": 18, "2 eV": 21, "3 eV": 23, "5 eV": 5.9}, "colour_CIELAB": {"L*": 78, "a*": 1, "b*": -3, "C*": 3}, "sunlight_absorbed_by_an_opaque_piece_percent": 41, "daylight_through_a_10_nm_film_percent": 20, "width_of_hyperbolic_range_eV": 0.0, "absorption_of_a_small_sphere_in_water_um2_per_um3": {"400 to 700 nm": 11, "700 to 1350 nm": 5.9}, "mean_interband_ε2_from_800_to_2500_nm": 38}, "structure": {"cell": {"a": 3.123, "c": 7.719}, "sites": [["Mg", "1a", 0, 0, 0], ["Hf", "1a", 0, 0, 0.4219], ["Cu", "1b", 0.5, 0.5, 0.2071], ["In", "1b", 0.5, 0.5, 0.7105]], "relaxed_in": "r²SCAN", "starting_structure": "a calculated one from the Alexandria database"}, "ground_state": {"method": "r²SCAN", "program": "dft", "energy_above_hull_meV_per_atom": 74, "magnetic_order": "ferromagnetic", "kind_of_order_is_decided_in_this_method": false}, "notes_on_the_results": {"notes": ["The free electrons' plasma energy is 4.48 eV (4.7 across c and 3.9 along c). The plasmon is given for light polarised across c, where the crystal conducts best. That polarisation's ε₁ first rises through zero at 1.65 eV, but with an ε₂ of 21 that is too damped to count as a plasmon. The lowest zero that is sharp, or has little loss, is the plasmon at 13.34 eV.", "Up to 8 eV, the mean ε₂ of the transitions between bands has a local peak of 23 at 2.9 eV. For light polarised across c, the ε₂ of the transitions between bands is already over 1 at 0.3 eV, the lowest energy that is looked at, so no onset is given. A clear window, in which it stays under 1 just above the plasmon, is looked for only where the plasmon lies under 5 eV.", "At 633 nm, depending on the polarisation, it reflects 54% across c and 49% along c, a contrast of 5 points.", "The absorption of a small sphere of it in water has no strong, clear peak between 0.5 and 5 eV, but rises to 72 μm² per μm³ by 5 eV. The sphere's plasmon needs ε₁ near −3.5 and a small ε₂.", "From 1.48 eV to 1.64 eV, ε₁ is negative for one polarisation and positive for another, and that is the widest of several such stretches. But to count as hyperbolic it has to be larger in size than ε₂ in both, and no such range is 0.05 eV wide. Within that stretch it comes nearest at 1.53 eV, where ε is −1.8 + 21i across c and 1.6 + 16i along c.", "The remaining notes are on the crystal's structure and ground state.", "The magnetic order is undecided, since the lowest states are too close to rank with confidence. DFT often gives a metal weak moments that the real one lacks, so this one's may not be real."]}, "run_times": {"this_property": ["r²SCAN single point with independent-particle optics (4 atoms, 2,700 k-points, 1,350-point k-mesh for the optics, 63 bands, k·p interpolation between the k-points, spin-polarised): 2.3 min on 4 vCPUs (AMD EPYC)."]}}